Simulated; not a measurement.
{"formula": "K5BiO5", "space_group": "C2", "property": "relaxed structure and formation energy", "method": {"name": "r²SCAN", "program": "dft", "known_error": "On oxides and halides in our tests, it missed measured formation enthalpies by 0.07 eV per atom and volumes by 1% on average. Its competing phases and elements may have used any of our builds. Put on one zero, their energies agreed within 0.13 meV per atom in nine of ten, but about one magnetic run in fifty ended in another state."}, "notes": ["The values with spin–orbit coupling rest on a further run, with no atom moved. All the others leave it out. In our tests on four compounds of Pb, formation energies lay 0.12 eV per atom below measured enthalpies on average without the coupling, and 0.03 below with it.", "The hull is built from a list of measured and predicted phases of these elements, in the same method. Most of those were relaxed by a learned potential and then loosely by DFT, which in a few left the potential's cell as it was.", "Without spin–orbit coupling, which lowers free atoms of Tl, Pb, Bi and Po, the cohesive energy is too high.", "A label such as K1 counts that element's sites, in the structure's order.", "The formation energy is relative to bcc K, rhombohedral Bi and O₂ molecules.", "The gap in r²SCAN is typically 20 to 30% too narrow, by our tests."], "structure": {"cell": {"a": 11.813, "b": 5.454, "c": 7.198, "beta": 110.29}, "sites": [["K", "2a", 0, 0, 0], ["K", "4c", 0.1676, 0.5079, 0.3404], ["K", "4c", 0.195, 0.5141, 0.8088], ["Bi", "2b", 0, 0.0523, 0.5], ["O", "2b", 0, 0.4271, 0.5], ["O", "4c", 0.1301, 0.9933, 0.3653], ["O", "4c", 0.1391, 1.0018, 0.7824]], "relaxed_in": "r²SCAN", "before_relaxation": {"source": "a calculated one from the Open Quantum Materials Database", "space_group": "C2", "cell": {"a": 11.826, "b": 5.476, "c": 7.209, "beta": 110.04}, "sites": [["K", "2a", 0, 0, 0], ["K", "4c", 0.1675, 0.5026, 0.34], ["K", "4c", 0.1926, 0.507, 0.8126], ["Bi", "2b", 0, 0.0443, 0.5], ["O", "2b", 0, 0.422, 0.5], ["O", "4c", 0.1309, 0.9858, 0.3627], ["O", "4c", 0.1403, 0.9925, 0.7841]]}}, "values": {"formation_energy_eV_per_atom": -1.38, "energy_above_hull_meV_per_atom": 41, "cohesive_energy_eV_per_atom": 3.27, "band_gap_eV": 1.45, "gap_is_direct": false, "least_direct_gap_eV": 1.69, "density_g_per_cm3": 3.7, "volume_Å3_per_atom": 19.77, "magnetic_order": "none", "formation_energy_with_spin_orbit_eV_per_atom": -1.342, "band_gap_with_spin_orbit_eV": 1.47, "least_direct_gap_with_spin_orbit_eV": 1.72, "dimensions_of_bonding": 3, "is_polar": true, "nearest_neighbours_Å": {"Bi–O": 2.04, "K–O": 2.54}, "neighbours": {"K1": "4 O (2 at 2.54 and 2 at 2.63 Å) [KO₄ square, angles 70 to 110°]", "K2": "5 O at 2.59 to 2.86 Å", "K3": "5 O at 2.63 to 2.92 Å [distorted KO₅ square pyramid]", "Bi": "5 O (1 at 2.04, 2 at 2.11 and 2 at 2.14 Å) [BiO₅ square pyramid]", "O1": "1 Bi at 2.04 Å and 4 K (2 at 2.63 and 2 at 2.65 Å)", "O2 and O3": "1 Bi at 2.11 to 2.14 Å and 5 K at 2.54 to 2.92 Å"}, "shortest_distances_of_other_pairs_Å": {"K–K": 3.27, "K–Bi": 3.6}, "lowest_mixture_of_other_formulas": [{"formula": "K3BiO3", "space_group": "I-43m", "share_of_atoms": 0.636, "formation_energy_eV_per_atom": -1.521, "structure_is_from": "the Materials Project"}, {"formula": "K2O2", "space_group": "Cmce", "share_of_atoms": 0.364, "formation_energy_eV_per_atom": -1.18, "structure_is_from": "the Materials Project"}], "energy_above_that_mixture_meV_per_atom": 17}, "notes_on_the_results": {"notes": ["DFT reaches this structure both by itself and after a learned potential has taken the relaxation's first steps. No distortion of lower symmetry was looked for, except any that an order of spins or orbitals brings, so the crystal may be unstable against one.", "The crystal lies 41 meV per atom above another structure of this formula, one built by analogy with a form of Na₅NbO₅, in space group C2/c. That structure has a formation energy of −1.421 eV per atom and 19.6 Å³ per atom, and is listed with 22 atoms in its primitive cell. On its own mesh of k-points, that structure's gap is 2.0 eV in r²SCAN.", "No moments survive from a start with parallel spins.", "The band gap is indirect, from the zone-boundary point k = (1, 0, −0.5) to Γ. The least direct gap lies at Γ. Here k is in the reciprocal axes of the conventional cell."]}, "run_times": {"relaxation_and_ground_state": ["The learned potential PET-MAD, first guess at the structure, which DFT may not use (11 atoms): 9 s on 4 vCPUs (AMD EPYC).", "r²SCAN single point, 4 runs (11 atoms): from 8 s (50 k-points, spin-polarised) to 25 s (240 k-points) on 4 vCPUs, summing to 52 s.", "r²SCAN relaxation, 2 runs (11 atoms): 6 s (30 k-points, 4 steps) and 26 s (50 k-points, 7 steps) on 4 vCPUs.", "r²SCAN single point with band energies, 2 runs (11 atoms, 50 k-points): 7 s (bands at 11 k-points) and 12 s (bands at 89 k-points) on 4 vCPUs (AMD EPYC 9R45).", "r²SCAN+SOC single point with band energies (11 atoms, 30 k-points, bands at 12 k-points): 35 s on 4 vCPUs (Intel Xeon 6975P-C).", "Together these used 9.8 vCPU-minutes."]}}